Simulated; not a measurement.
{"title": "A matched pair for the selective deposition of Mo: Mo(cht)(CO)₃, with no inhibitor, on oxidised Cu and on SiO₂", "precursor": "Mo(cht)(CO)₃ [tricarbonyl(cycloheptatriene)molybdenum]", "co-reactant": "H₂ [hydrogen]", "series": ["Selective deposition: Mo(cht)(CO)₃ [tricarbonyl(cycloheptatriene)molybdenum], with no inhibitor, on two surfaces. The first is each member in turn, and the second is amorphous SiO₂ with 4.1 OH per nm²", "Selective deposition: each precursor, with no inhibitor, on two surfaces. The first is Cu₂O(100) with 5.6 bridging OH per nm² (a model of copper's native oxide), and the second is amorphous SiO₂ with 4.1 OH per nm²"], "method": "Plane-wave PAW DFT, on periodic slabs. Learned potentials quenched any glass and proposed the poses and paths, and r²SCAN+rVV10 refined the lowest, so it gives the structures, bond lengths and charges. The other functionals' energies are single points on those structures, with hybrids only where the slab has a gap. A lower pose or path may exist, and only a few sorts of first reaction were searched.", "known_errors": "Such calculations failed our test of whether they predict a measured selectivity. A kinetic rule, which we fixed beforehand, turned their energies into a call of growth on one surface, on the other, or with no selectivity. It was right for 22 of 50 published cases (44%), where always saying “no selectivity” is right for 25. Of the 25 selective cases it got 6 and had 3 backwards, and it called 9 of the other 25 selective. Where all the functionals agreed it was right for 19 of 38. On 24 further cases it got 11, as does that same guess. This tests the slabs, the energies and that rule together, and says nothing of any one energy's accuracy. The simpler comparisons of rates that are given here weren't tested themselves, and neither they nor the methods' agreement should be read as a forecast of whether or where a film grows. Each surface is one small, ideal patch, which is taken to stay as it is. A rate is that of the most reactive site that was found, however scarce, so a face with few such sites can seem as reactive as one with many. Steps, grain boundaries, dirt, later reactions, the precursor's decomposition in the gas and the growth of nuclei are left out, so a ratio of first steps' rates isn't a film's selectivity. This method's transition states missed our check against measurements: r²SCAN+rVV10 put 18 of 19, mostly of small molecules on silicon and metals, lower against the gas than experiments do, and was off by 0.38 eV on average (76% of their mean size, or 3.7 decades in a rate at 250 °C), and rev-vdW-DF2 by 0.30 eV (59%). A second check judged r²SCAN+rVV10's mean errors by pass marks that we fixed beforehand. Its measurements are mostly of small molecules, and its desorptions mostly of weakly bound ones, near 200 K. The 55 free-energy barriers to desorption from metals were 22% off, mostly too high, which passes, but is no better than guessing one value for all (rev-vdW-DF2 was 30% off, mostly too low, and misses). Without Au and Ag r²SCAN+rVV10's error is 32%, which would miss. The 31 on bare oxides and graphite were 18% off, which passes (rev-vdW-DF2 was 29% off, and misses). The 20 prefactors of desorption were 1.5 decades off, mostly too high, which only just passes, but is no better than guessing one value for all. The 16 free-energy barriers to a first reaction on metals were 26% off, mostly too low, which misses (rev-vdW-DF2 was 26% off, mostly too low, and misses). The 14 free-energy barriers to a layer's decomposition on metals were 51% off, mostly too high, which misses, and is no better than guessing one value for all (rev-vdW-DF2 was 50% off, and misses). The worst was four times too high, in a perfect layer that left its fragments no free site, and 3 more layers gave no value. The 10 chances that a precursor reacts at a collision were 4.2 decades off, too high in 8, which misses, and is no better than guessing one value for all (rev-vdW-DF2 was 4.0 decades off, too high in 8, and misses). About half of those references are our estimates from the dose that saturates a face, whereas the calculation is for its best site. The 12 chances that H₂ or CH₄ reacts at a collision with a metal were 1.6 decades off, too high in 12, which passes (rev-vdW-DF2 was 1.0 decades off, too high in 10, and passes). The 43 full layers' densities were 27% off, which misses. On metals the outcome was right for 42 of 43 molecules that react on heating, and 18 of 27 that leave whole, which misses. Another 5 of its slowest cases hadn't ended. No rate was checked for a precursor of Mo, Ru or Hf, on a native oxide, or for any precursor on a layer. The SiO₂ slab isn't in its lowest form. The values here count from the slab as it was prepared, unless they say otherwise.", "definitions": "Energies are electronic ones, in eV, with no zero-point term. A binding energy, a top and a reaction energy count from the surface and the molecule apart, and are negative where they lie lower. A reaction's top is its highest saddle, or what stands in for one, and its products may lie higher still. Its barrier is that top above the whole molecule's bound state, as it's given. No barrier was searched between that state and the gas or a path's start, so the desorption barrier is taken as the binding's size. A reaction's values are those of the site where its path was followed, and its product may lie lower at another. A table of the fastest reaction's rates takes each method's own fastest at each temperature. A star marks what is bound to the surface, and ·H a molecule or ligand that has taken up a hydrogen.", "rates": {"about": "Rates are by transition-state theory, from each named method's energies on r²SCAN+rVV10's structures, with a value for each temperature. The spread is the range of the methods' logarithms. rev-vdW-DF2 and optB88-vdW are close kin, so their agreement shows little. Gases are ideal, with their translation, rigid rotation, symmetry number and spin. Calculated vibrations are r²SCAN+rVV10's harmonic ones, of the whole molecule and of the surface's light atoms that it engages. A small imaginary one counts as real, and any under 50 cm⁻¹ is raised to that. Estimated vibrations come from a rule of ours, which turns a gas's rigid motions into soft vibrations and is fitted to calculated ones, so their prefactors are only typical ones. On 919 calculated states, most of them outside that fit, it misses the free energy's thermal part by 12% on average (about 13-fold in a rate at 280 °C), and by far more with bulky ligands, so it's shifted to match a like calculated state where there is one. Where H₂ meets a precursor's fragment, the estimate for a top or an added product is instead the median of the like calculated ones, which misses those by 7% on average. Every site is taken to cover 0.2 nm², to match the calculated one, to ignore its neighbours and to trap each molecule that strikes it while it's empty. Desorption follows from that by detailed balance. “At once” marks a constant over kT/h, about 10¹³ s⁻¹, where this theory fails and no spread is given. A reaction's rate is how fast an unreacted site is converted for good, if that were its only reaction. A product can fall back until its by-product leaves, or until a further step uses it up, which is assumed to take a second. Only the time that a site spends unreacted is counted, so a rate can exceed that step's. The rate includes the wait for a molecule, so it can't exceed the collisions, and methods that all reach that limit may still differ on the barrier. Tunnelling, other conformers and a weakly bound molecule's free gliding are left out, so the spread isn't the whole error. These are single steps on an ideal face, and not rates of growth.", "celsius": [150, 250, 350], "pressures_Pa": {"precursor": 10, "co-reactant": 100}}, "surfaces": {"oxidised Cu": {"is": "Cu₂O(100) with 5.6 bridging OH per nm² (a model of copper's native oxide)", "note": "A real native oxide is disordered, can have Cu(II) at its top, and has the metal beneath it. This slab has none of those, and no Cu that lacks a bond.", "slab's_band_edges_from_the_vacuum_eV": {"r²SCAN+rVV10": {"highest_filled": -4.16, "lowest_empty": -3.0}, "HSE06-D3(BJ)": {"highest_filled": -4.9, "lowest_empty": -2.51}}}, "SiO₂": {"is": "amorphous SiO₂ with 4.1 OH per nm²", "note": "This is one patch of 1.5 nm² of one glass, whose sites differ from each other and from other patches'. It has strained small rings, and hollows about 5 Å deep.", "slab's_band_edges_from_the_vacuum_eV": {"r²SCAN+rVV10": {"highest_filled": -8.15, "lowest_empty": -1.93}, "HSE06-D3(BJ)": {"highest_filled": -9.09, "lowest_empty": -1.75}}}}, "precursor_on_the_clean_surfaces": {"oxidised Cu": {"cell": "1.43 nm², 120 atoms before the gas, 1×1 k-points and 540 eV", "doubts": ["The loss of its triene wasn't among the sorts that were searched, and might be faster than any that is given."], "whole_molecule": {"held_by": "2 hydrogen bonds between its O and the face's H", "shortest_distances_Å": {"its O to the face's H": 2.0}, "bader_charge_of_the_bound_molecule_e": -0.02, "binding_energy_eV": {"r²SCAN+rVV10": -0.97, "rev-vdW-DF2": -0.77, "optB88-vdW": -0.99, "HSE06-D3(BJ)": -1.07, "spread": "0.30 eV (31%)"}, "vibrations": "calculated", "desorption": {"log10_prefactor_per_second_at_250_C": 18.0, "log10_rate_constant_per_second": {"r²SCAN+rVV10": [7.7, 9.7, 11.0], "rev-vdW-DF2": [10.2, 11.7, 12.7], "optB88-vdW": [7.5, 9.5, 10.9], "HSE06-D3(BJ)": [6.5, 8.7, 10.2], "spread": [3.7, 3.0, 2.5]}}}, "fastest_reaction_by_r²SCAN+rVV10_at_250_C": {"equation": "Mo(cht)(CO)₃ → Mo(cht)(CO)₂* + CO", "sort": "loss of its CO to the gas", "lengths_at_its_top_Å": {"Mo–C, parting": 2.7, "Mo–O, forming": 2.37}, "barrier_eV": {"r²SCAN+rVV10": 1.32, "rev-vdW-DF2": 1.51, "optB88-vdW": 1.47, "HSE06-D3(BJ)": 1.59, "spread": "0.27 eV (20%)"}, "top_eV": {"r²SCAN+rVV10": 0.35, "rev-vdW-DF2": 0.74, "optB88-vdW": 0.48, "HSE06-D3(BJ)": 0.52, "spread": "0.39 eV (111%)"}, "reaction_energy_with_the_by_product_in_the_gas_eV": {"r²SCAN+rVV10": 0.26, "rev-vdW-DF2": 0.55, "optB88-vdW": 0.32, "HSE06-D3(BJ)": 0.07, "spread": "0.48 eV (185%)"}, "desorption_barrier_of_the_by_product_eV": {"r²SCAN+rVV10": 0.58, "rev-vdW-DF2": 0.35, "optB88-vdW": 0.37, "HSE06-D3(BJ)": 0.15, "spread": "0.43 eV (74%)"}, "vibrations": "calculated", "log10_prefactor_per_second_at_250_C": 12.3}, "log10_rate_of_the_fastest_reaction_per_site_per_second": {"r²SCAN+rVV10": [-6.1, -5.7, -5.1], "rev-vdW-DF2": [-11.0, -9.5, -8.2], "optB88-vdW": [-7.5, -6.9, -6.1], "HSE06-D3(BJ)": [-8.6, -7.3, -6.4], "spread": [4.9, 3.8, 3.1]}, "other_reactions": [{"equation": "O–H* + Mo(cht)(CO)₃ → O–Mo(CO)₃(cht·H)*", "r²SCAN+rVV10": {"reaction_energy_eV": -0.74}, "notes_on_the_results": {"doubts": ["At 250 °C its product mostly falls back."]}}, {"equation": "Mo(cht)(CO)₃ → C₁₀H₇MoO₃* + H*, by C–H scission", "r²SCAN+rVV10": {"top_eV": 0.61, "reaction_energy_eV": 0.27}, "notes_on_the_results": {"doubts": ["At 250 °C its product mostly falls back."]}}]}, "SiO₂": {"cell": "1.45 nm², 101 atoms before the gas, 1×1 k-points and 540 eV", "doubts": ["The loss of its triene wasn't among the sorts that were searched, and might be faster than any that is given."], "whole_molecule": {"held_by": "2 hydrogen bonds between its O and the face's H", "shortest_distances_Å": {"its O to the face's H": 1.8}, "its_most_stretched_bond": "Mo–C, by 3%", "bader_charge_of_the_bound_molecule_e": 0.03, "binding_energy_eV": {"r²SCAN+rVV10": -1.15, "rev-vdW-DF2": -1.04, "optB88-vdW": -1.39, "HSE06-D3(BJ)": -1.27, "ωB97M-V": -1.16, "spread": "0.35 eV (30%)"}, "vibrations": "calculated", "desorption": {"log10_prefactor_per_second_at_250_C": 19.2, "log10_rate_constant_per_second": {"r²SCAN+rVV10": [6.8, 9.2, 10.8], "rev-vdW-DF2": [8.1, 10.3, 11.7], "optB88-vdW": [4.0, 6.9, 8.8], "HSE06-D3(BJ)": [5.3, 8.0, 9.8], "ωB97M-V": [6.7, 9.1, 10.7], "spread": [4.1, 3.4, 2.9]}}}, "fastest_reaction_by_r²SCAN+rVV10_at_250_C": {"equation": "O–H* + Mo(cht)(CO)₃ → O–Mo(CO)₃(cht·H)*", "doubts": ["Some of these results are doubtful; see the notes after them."], "sort": "addition of the face's O–H to its cht ligand and its Mo", "lengths_at_its_top_Å": {"O–H, parting": 1.39, "H–C, forming": 1.4, "Mo–O, forming": 3.32}, "bader_charge_of_the_gas's_atoms_at_its_end_e": 0.75, "barrier_eV": {"r²SCAN+rVV10": 1.2, "rev-vdW-DF2": 1.09, "optB88-vdW": 1.13, "HSE06-D3(BJ)": 1.25, "ωB97M-V": 1.19, "spread": "0.16 eV (13%)"}, "top_eV": {"r²SCAN+rVV10": 0.05, "rev-vdW-DF2": 0.05, "optB88-vdW": -0.26, "HSE06-D3(BJ)": -0.03, "ωB97M-V": 0.03, "spread": "0.31 eV"}, "reaction_energy_eV": {"r²SCAN+rVV10": -1.12, "rev-vdW-DF2": -1.01, "optB88-vdW": -1.33, "HSE06-D3(BJ)": -1.15, "ωB97M-V": -1.28, "spread": "0.32 eV (29%)"}, "vibrations": "calculated", "log10_prefactor_per_second_at_250_C": 13.8, "notes_on_the_results": {"doubts": ["By r²SCAN+rVV10 at 250 °C its product mostly falls back, so its rate rests on the assumed further step, and would be higher if that is quicker.", "A path with a saddle 0.14 eV lower was passed over, for its poorer product or its other stages."]}}, "log10_rate_of_the_fastest_reaction_per_site_per_second": {"r²SCAN+rVV10": [-2.2, -4.4, -5.9], "rev-vdW-DF2": [-3.4, -5.5, -6.8], "optB88-vdW": [0.0, -2.3, -4.2], "HSE06-D3(BJ)": [-1.8, -4.1, -5.7], "ωB97M-V": [-1.5, -2.8, -4.5], "spread": [3.4, 3.2, 2.6]}, "other_reactions": [{"equation": "Mo(cht)(CO)₃ → Mo(cht)(CO)₂* + CO", "r²SCAN+rVV10": {"top_eV": 0.68, "reaction_energy_with_the_by_product_in_the_gas_eV": 0.73}}]}}, "co_reactant_on_the_clean_surface": {"oxidised Cu": {"cell": "1.43 nm², 120 atoms before the gas, 1×1 k-points and 540 eV", "whole_molecule": {"held_by": "no bond or hydrogen bond, going by distances", "shortest_distances_Å": {"its H to the face's Cu": 3.04}, "bader_charge_of_the_bound_molecule_e": -0.01, "binding_energy_eV": {"r²SCAN+rVV10": -0.09, "rev-vdW-DF2": -0.07, "optB88-vdW": -0.09, "HSE06-D3(BJ)": -0.1, "spread": "0.03 eV"}, "vibrations": "calculated", "desorption": {"log10_prefactor_per_second_at_250_C": 12.2, "log10_rate_constant_per_second": {"r²SCAN+rVV10": [12.2, 12.3, 12.2], "rev-vdW-DF2": [12.5, 12.4, 12.4], "optB88-vdW": [12.2, 12.2, 12.2], "HSE06-D3(BJ)": [12.1, 12.1, 12.1], "spread": [0.4, 0.3, 0.3]}}}, "fastest_reaction_by_r²SCAN+rVV10_at_250_C": {"equation": "OH* + H₂ → H* + H₂O", "sort": "condensation of its H–H with the face's O–H group", "lengths_at_its_top_Å": {"H–H, parting": 0.88, "H–O, forming": 1.52, "Cu–H, forming": 1.6}, "barrier_eV": {"r²SCAN+rVV10": 1.02, "rev-vdW-DF2": 1.06, "optB88-vdW": 1.12, "HSE06-D3(BJ)": 1.07, "spread": "0.10 eV (10%)"}, "reaction_energy_with_the_by_product_in_the_gas_eV": {"r²SCAN+rVV10": 0.1, "rev-vdW-DF2": 0.08, "optB88-vdW": 0.18, "HSE06-D3(BJ)": 0.02, "spread": "0.16 eV (160%)"}, "desorption_barrier_of_the_by_product_eV": "The products lie under 0.1 eV higher apart than where the path ended, which may be a strained state.", "vibrations": "calculated", "log10_prefactor_per_second_at_250_C": 10.5}, "log10_rate_of_the_fastest_reaction_per_site_per_second": {"r²SCAN+rVV10": [-7.4, -5.2, -3.7], "rev-vdW-DF2": [-8.1, -5.8, -4.2], "optB88-vdW": [-8.5, -6.1, -4.4], "HSE06-D3(BJ)": [-7.8, -5.5, -4.0], "spread": [1.1, 0.9, 0.7]}, "other_reactions": [{"equation": "H₂ → H* + H*", "doubts": ["Some of these results are doubtful; see the notes after them."], "notes_on_the_results": {"doubts": ["At 250 °C its product mostly falls back.", "A stretch of its way has no located saddle, and a higher one may lie there.", "A path with a saddle 0.29 eV lower was passed over, for its poorer product or its other stages."]}}]}}, "co_reactant_on_what_the_precursor_leaves_at_250_C": {"oxidised Cu": {"the_fragment": "It's the product of Mo(cht)(CO)₃ → Mo(cht)(CO)₂* + CO. The fragment is taken as given. By r²SCAN+rVV10 at 250 °C and 10 Pa it forms at 10^-5.7 s⁻¹ for each site. An atom that is called the face's may be the fragment's.", "cell": "1.43 nm², 140 atoms before the gas, 1×1 k-points and 540 eV", "whole_molecule": {"held_by": "no bond or hydrogen bond, going by distances", "shortest_distances_Å": {"its H to the face's O": 2.64}, "bader_charge_of_the_bound_molecule_e": -0.01, "binding_energy_eV": {"r²SCAN+rVV10": -0.1, "rev-vdW-DF2": -0.09, "optB88-vdW": -0.12, "HSE06-D3(BJ)": -0.12, "spread": "0.03 eV (30%)"}, "vibrations": "calculated", "desorption": {"log10_prefactor_per_second_at_250_C": 12.6, "log10_rate_constant_per_second": {"r²SCAN+rVV10": [12.4, 12.5, 12.5], "rev-vdW-DF2": [12.6, 12.6, 12.6], "optB88-vdW": [12.2, 12.3, 12.3], "HSE06-D3(BJ)": [12.2, 12.3, 12.3], "spread": [0.4, 0.3, 0.3]}}}, "fastest_reaction_by_r²SCAN+rVV10_at_250_C": {"equation": "Mo(cht)(CO)₂* + H₂ → Mo(cht)(CO)₂(H₂), which leaves the face", "sort": "displacement of the whole fragment from the face", "lengths_at_its_top_Å": {"Mo–O, parting": 2.7, "Mo–H, forming": 2.48}, "barrier_eV": {"r²SCAN+rVV10": 0.88, "rev-vdW-DF2": 0.81, "optB88-vdW": 0.86, "HSE06-D3(BJ)": 0.9, "spread": "0.09 eV (10%)"}, "top_eV": {"r²SCAN+rVV10": 0.78, "rev-vdW-DF2": 0.72, "optB88-vdW": 0.74, "HSE06-D3(BJ)": 0.78, "spread": "0.06 eV (8%)"}, "reaction_energy_with_the_by_product_in_the_gas_eV": {"r²SCAN+rVV10": 1.12, "rev-vdW-DF2": 0.86, "optB88-vdW": 1.12, "HSE06-D3(BJ)": 1.17, "spread": "0.31 eV (28%)"}, "desorption_barrier_of_the_by_product_eV": {"r²SCAN+rVV10": 0.96, "rev-vdW-DF2": 0.68, "optB88-vdW": 0.9, "HSE06-D3(BJ)": 1.01, "spread": "0.33 eV (34%)"}, "vibrations": "calculated", "log10_prefactor_per_second_at_250_C": 11.6}, "log10_rate_of_the_fastest_reaction_per_site_per_second": {"r²SCAN+rVV10": [-5.1, -3.2, -1.8], "rev-vdW-DF2": [-4.3, -2.6, -1.4], "optB88-vdW": [-4.6, -2.7, -1.5], "HSE06-D3(BJ)": [-5.1, -3.2, -1.8], "spread": [0.8, 0.6, 0.4]}, "other_reactions": [{"equation": "Mo(cht)(CO)₂* + H₂ → Mo(cht)(CO)(H₂)* + CO", "doubts": ["Where a top has no imaginary vibration, its softest one is taken as the reaction's.", "Some of these results are doubtful; see the notes after them."], "r²SCAN+rVV10": {"top_eV": 1.02, "reaction_energy_with_the_by_product_in_the_gas_eV": 1.47}, "notes_on_the_results": {"doubts": ["Its top has no imaginary vibration among the atoms that were moved, so it's very flat, or needs more of the face to move."]}}, {"equation": "Mo(cht)(CO)₂* + H₂ → MoH(CO)₂(cht·H)*", "r²SCAN+rVV10": {"top_eV": 1.07}, "notes_on_the_results": {"doubts": ["At 250 °C its product mostly falls back."]}}]}}, "comparison": {"about": "These are calculated steps on ideal slabs, and no forecast of whether or where a film grows, even where the methods agree. A rule that we built on such steps called 22 of 50 published cases of selective deposition rightly (44%), where always saying “no selectivity” gets 25. What follows comes from the same states as the rates above. The precursor's uptake is how often an empty site gains it for at least a second. Where the bound molecule stays that long, every collision is assumed to count, less any that a calculated saddle before that state turns back. Otherwise it's the collisions times the chance of its likeliest reaction that leaves its central atom there. It has a range where a product can fall back or carry that atom off, or where the whole molecule, if it ignored its neighbours, would fill most sites but leaves within a second, as the further step that uses that state up takes a second or no time. Where r²SCAN+rVV10 has a by-product leave within that second, its calculated exit is the further step, and gives no range.", "log10_of_the_precursor's_uptake_on_oxidised Cu_over_that_on_SiO₂": {"r²SCAN+rVV10": ["-3.9 to 4.3", "-4.1 to 5.6", "-3.5 to 6.6"], "rev-vdW-DF2": ["-9.3 to 0.9", "-7.9 to 3.0", "-6.7 to 4.4"], "optB88-vdW": ["-11.7 to 0.0", "-8.2 to 2.3", "-7.0 to 3.8"], "HSE06-D3(BJ)": ["-6.8 to 0.9", "-6.4 to 3.0", "-5.4 to 4.4"], "spread": [7.8]}, "at_250_C": "By r²SCAN+rVV10, on oxidised Cu the precursor is taken up by reacting (Mo(cht)(CO)₃ → Mo(cht)(CO)₂* + CO), at about 10^-6 s⁻¹, or at about 10^1 s⁻¹ if the product of another path (O–H* + Mo(cht)(CO)₃ → O–Mo(CO)₃(cht·H)*), which can fall back, is used up at once. On SiO₂ the precursor is taken up by reacting (O–H* + Mo(cht)(CO)₃ → O–Mo(CO)₃(cht·H)*), at about 10^-4 s⁻¹, or at about 10^-2 s⁻¹ if that product, which can fall back, is used up at once. On SiO₂ that reaction may have an easier way than the one that is given, so the rate may be too low. Its calculated uptake is left undecided between the two by all 4 methods."}, "run_times": {"about": "Measured hours of all the calculations that this pair draws on, most of which other records share. A card is a GPU.", "programs": ["dft", "dft", "PET-MAD-S 1.6.0", "simple-dftd3 1.7"], "r²SCAN+rVV10": {"core_hours": 1111.76}, "rev-vdW-DF2": {"core_hours": 29.33}, "optB88-vdW": {"core_hours": 27.83}, "HSE06-D3(BJ)": {"core_hours": 244.27, "card_hours": 0.1}, "ωB97M-V": {"core_hours": 121.61, "card_hours": 0.1}, "searches, and other runs": {"core_hours": 392.59, "card_hours": 0.44}}}